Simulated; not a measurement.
{"formula": "Ta5Nb5Si6", "space_group": "Cm", "property": "relaxed structure and formation energy", "method": {"name": "r²SCAN", "program": "dft", "known_error": "On alloys and other crystals with few anions or none in our tests, it missed measured formation enthalpies by 0.05 eV per atom and volumes by 1.5% on average. Its competing phases and elements may have used any of our builds. Put on one zero, their energies agreed within 0.13 meV per atom in nine of ten, but about one magnetic run in fifty ended in another state."}, "notes": ["A learned potential took the relaxation's first steps, and DFT finished it. No distortion of lower symmetry was looked for, except any that an order of spins or orbitals brings, so the crystal may be unstable against one.", "The values with spin–orbit coupling rest on a further run, with no atom moved. All the others leave it out.", "The hull is built from a list of measured and predicted phases of these elements, in the same method. Most of those were relaxed by a learned potential and then loosely by DFT, which in a few left the potential's cell as it was.", "In our tests the cohesive energies of 22 transition metals missed by 0.4 eV per atom on average, and a compound carries its elements' errors in proportion.", "The states at the Fermi level are averaged over about 0.1 eV.", "A label such as Ta1 counts that element's sites, in the structure's order.", "The formation energy is relative to bcc Ta, bcc Nb and diamond Si.", "Our list of phases has no other structure of this formula, so none was compared."], "structure": {"cell": {"a": 14.124, "b": 5.094, "c": 9.992, "beta": 134.93}, "sites": [["Ta", "2a", 0, 0, 0], ["Ta", "2a", 0.1503, 0, 0.5908], ["Ta", "2a", 0.5001, 0, 0.4406], ["Ta", "4b", 0.0751, 0.2499, 0.7949], ["Nb", "2a", 0.2945, 0, 0.4388], ["Nb", "2a", 0.3559, 0, 0], ["Nb", "2a", 0.6503, 0, 0.1504], ["Nb", "2a", 0.7943, 0, 0.5908], ["Nb", "2a", 0.856, 0, 0.152], ["Si", "2a", 0.2397, 0, 0.1241], ["Si", "2a", 0.4102, 0, 0.7948], ["Si", "2a", 0.74, 0, 0.7956], ["Si", "2a", 0.911, 0, 0.467], ["Si", "4b", 0.0752, 0.25, 0.2955]], "relaxed_in": "r²SCAN", "before_relaxation": {"source": "a calculated one from the Alexandria database", "space_group": "Cm", "cell": {"a": 14.181, "b": 5.121, "c": 10.031, "beta": 134.92}, "sites": [["Ta", "2a", 0, 0, 0], ["Ta", "2a", 0.1506, 0, 0.5911], ["Ta", "2a", 0.5003, 0, 0.4409], ["Ta", "4b", 0.0753, 0.25, 0.7952], ["Nb", "2a", 0.2951, 0, 0.44], ["Nb", "2a", 0.3556, 0, 0.0003], ["Nb", "2a", 0.6505, 0, 0.1506], ["Nb", "2a", 0.795, 0, 0.5912], ["Nb", "2a", 0.8558, 0, 0.1513], ["Si", "2a", 0.24, 0, 0.125], ["Si", "2a", 0.4103, 0, 0.7954], ["Si", "2a", 0.7404, 0, 0.7957], ["Si", "2a", 0.9109, 0, 0.4665], ["Si", "4b", 0.0755, 0.25, 0.2958]]}}, "values": {"formation_energy_eV_per_atom": -0.657, "energy_above_hull_meV_per_atom": 54, "cohesive_energy_eV_per_atom": 6.9, "band_gap_eV": 0.0, "states_at_fermi_level_per_eV_per_atom": 0.46, "unenhanced_sommerfeld_coefficient_mJ_per_K2_per_mol_of_atoms": 1.08, "density_g_per_cm3": 10.03, "volume_Å3_per_atom": 15.91, "magnetic_order": "none", "formation_energy_with_spin_orbit_eV_per_atom": -0.662, "band_gap_with_spin_orbit_eV": 0.0, "states_at_fermi_level_with_spin_orbit_per_eV_per_atom": 0.44, "dimensions_of_bonding": 3, "is_polar": true, "nearest_neighbours_Å": {"Si–Si": 2.55, "Ta–Ta": 2.55, "Nb–Si": 2.64, "Ta–Si": 2.65}, "neighbours": {"Ta1": "6 Si (2 at 2.65, 2 at 2.66 and 2 at 2.94 Å), 7 Nb at 2.89 to 3.29 Å and 2 Ta at 3.16 Å", "Ta2 and Ta3": "6 Si at 2.65 to 2.94 Å, 5 Nb (1 at 2.89 and 4 at 3.26 to 3.30 Å) and 4 Ta at 2.96 to 3.16 Å", "Ta4": "5 Ta (2 at 2.55 and 3 at 3.16 Å), 4 Si at 2.65 Å and 5 Nb (3 at 3.17 and 2 at 3.18 Å)", "Nb1": "6 Si at 2.65 to 2.94 Å, 5 Ta at 2.89 to 3.29 Å and 4 Nb (2 at 2.97 and 2 at 3.26 Å)", "Nb2, Nb4 and Nb5": "6 Si at 2.64 to 2.94 Å, 6 Ta at 2.89 to 3.30 Å and 3 Nb at 2.89 to 3.30 Å", "Nb3": "6 Si (2 at 2.65, 2 at 2.67 and 2 at 2.94 Å), 5 Nb (1 at 2.89 and 4 at 3.26 to 3.30 Å) and 4 Ta (2 at 2.96 and 2 at 3.17 Å)", "Si1": "4 Ta (2 at 2.65 and 2 at 2.66 Å) and 6 Nb (1 at 2.66, 1 at 2.67 and 4 at 2.94 Å)", "Si2 and Si4": "5 Nb at 2.65 to 2.94 Å and 5 Ta at 2.65 to 2.94 Å", "Si3": "4 Nb (1 at 2.65, 1 at 2.67 and 2 at 2.94 Å) and 6 Ta (2 at 2.65, 2 at 2.66 and 2 at 2.94 Å)", "Si5": "2 Si at 2.55 Å, 5 Nb (1 at 2.64 and 4 at 2.65 Å) and 3 Ta at 2.65 Å"}, "lowest_mixture_of_other_formulas": [{"formula": "TaNb4Si3", "space_group": "I4/mcm", "share_of_atoms": 0.625, "formation_energy_eV_per_atom": -0.736, "structure_is_from": "our own calculations"}, {"formula": "Ta5Si3", "space_group": "I4/mcm", "share_of_atoms": 0.375, "formation_energy_eV_per_atom": -0.669, "structure_is_from": "the Materials Project"}], "energy_above_that_mixture_meV_per_atom": 54}, "notes_on_the_results": {"notes": ["The relaxed crystal is itself among the listed phases, one from Alexandria.", "No lower state came from starting with parallel or opposed spins."]}, "run_times": {"relaxation_and_ground_state": ["The learned potential PET-MAD, first guess at the structure, which DFT may not use (16 atoms): 11 s on 4 vCPUs (Intel Xeon).", "r²SCAN single point (16 atoms, 45 k-points, spin-polarised): 34 s on 4 vCPUs (AMD EPYC).", "r²SCAN single point, 12 runs (16 atoms): from 8 s (144 k-points, light settings) to 20 s (375 k-points) on 16 vCPUs (AMD EPYC), summing to 3.0 min.", "r²SCAN relaxation (16 atoms, 160 k-points, 5 steps): 21 s on 16 vCPUs (AMD EPYC).", "r²SCAN single point with band energies (16 atoms, 160 k-points, bands at 276 k-points): 32 s on 16 vCPUs (AMD EPYC).", "r²SCAN single point with density of states (16 atoms, 81 k-points, 648-point k-mesh for the density of states): 14 s on 16 vCPUs (AMD EPYC).", "r²SCAN+SOC single point with density of states (16 atoms, 81 k-points, 648-point k-mesh for the density of states): 87 s on 16 vCPUs (AMD EPYC).", "Together these used 92 vCPU-minutes."]}}